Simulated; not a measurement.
{"formula": "CrRu2", "space_group": "Cm", "property": "magnetic ground state among collinear orders", "method": {"name": "r²SCAN", "program": "dft", "known_error": "On metals of V to Ni other than oxides and halides in our tests, it told rightly whether a magnet has a net moment or is an antiferromagnet in 82 of 96, made strong magnets' net moments 14% too large on average, and gave moments to 13 of 22 that have no magnetic order. Its competing phases and elements may have used any of our builds. Put on one zero, their energies agreed within 0.13 meV per atom in nine of ten, but about one magnetic run in fifty ended in another state."}, "notes": ["The moments are spins alone, and a site's is that within a sphere whose radius is about 0.4 of its atom's shortest bond.", "A label such as Cr1 counts that element's sites, in the structure's order.", "r²SCAN puts the magnetic metals Cr, Fe and Co too low in energy beside many of their compounds, so one that has been made can seem unstable, most of all where that element is among its competing phases.", "Plain r²SCAN's moments in the antiferromagnetic metals that we tested were about right where the measured ones are large, but 1 to 2 μB too high where those are about 2 μB or less. Plain r²SCAN also gives moments, small or large, to many metals that have no magnetic order."], "caution": "Some of these results are doubtful; see the notes after them.", "structure": {"cell": {"a": 9.698, "b": 2.697, "c": 6.307, "beta": 103.65}, "sites": [["Cr", "2a", 0, 0, 0], ["Cr", "2a", 0.3283, 0, 0.6585], ["Ru", "2a", 0.0549, 0, 0.6089], ["Ru", "2a", 0.3869, 0, 0.2748], ["Ru", "2a", 0.665, 0, 0.3313], ["Ru", "2a", 0.7204, 0, 0.9396]], "relaxed_in": "r²SCAN", "starting_structure": "a calculated one from the Alexandria database"}, "values": {"magnetic_order": "antiferromagnetic", "kind_of_order_is_decided_in_this_method": true, "net_moment_μB_per_formula_unit": 0.0, "site_moments_μB": {"Cr1": [2.5, -2.5], "Cr2": [2.41, -2.41], "Ru1": [0.04, -0.04], "Ru2": [0.1, -0.1], "Ru4": [0.14, -0.14]}, "list_of_orders": [{"order": "the ground state's order (spins opposed in all of the Cr1–Cr1 pairs at 2.72 Å, half of the Cr1–Cr2 pairs at 2.84 Å, all at 4.13 Å, all at 4.54 Å and all at 6.48 Å)", "energy_meV_per_magnetic_atom": -89}, {"order": "spins opposed in all of the Cr1–Cr1 pairs at 2.72 Å, half of the Cr1–Cr2 pairs at 2.84 Å, all at 4.13 Å, all at 4.54 Å and none at 6.48 Å", "energy_meV_per_magnetic_atom": -82}, {"order": "spins opposed in none of the Cr1–Cr1 pairs at 2.72 Å, all of the Cr1–Cr2 pairs at 2.84 Å, all at 4.13 Å, none at 4.54 Å and all at 6.48 Å", "energy_meV_per_magnetic_atom": -44}, {"order": "parallel spins", "energy_meV_per_magnetic_atom": 0}]}, "ground_state": {"method": "r²SCAN", "program": "dft", "energy_above_hull_meV_per_atom": 79}, "notes_on_the_results": {"notes": ["By their coarse meshes of k-points, the list's energies can be several meV off.", "Spins are opposed in all of the Cr1–Cr1 pairs at 2.70 Å and in all of the Cr2–Cr2 pairs at 2.70 Å.", "This is the lowest state found from 22 collinear starts. The list's distances and energies, per Cr, are from rougher runs with fewer k-points, on the structure relaxed from parallel spins. With the two compared states relaxed and with the full k-points, this state lies 122 meV per Cr below parallel spins. The list leaves out further states, from −40 up.", "In its magnetic order, a distortion shifts atoms by up to 0.02 Å, which is averaged out in the structure that is given."]}}